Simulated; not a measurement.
{"formula": "Sr6ScAl(BO3)6", "space_group": "R-3", "property": "point defect", "of": {"defect": "F on O's site", "site": ["O", "18f", 0.0108, 0.2643, 0.1914]}, "method": {"name": "r²SCAN supercell at one k-point, searched from several starting structures in PBEsol, corrected for its size, and set against HSE06's band edges", "program": "VASP 6.6.1, with our DFT code for the band edges and the permittivity, and pydefect 0.10.1 for the correction"}, "notes": ["Charges from +1 to −1 were calculated, in a supercell of 128 atoms whose images lie 12.0 Å apart. There, at one mean-value k-point, away from Γ, VASP relaxed twelve defect structures with PBEsol, and then, with r²SCAN, the best at each charge that the defect held. A relaxation stops, often at its first step in the second functional, once it is predicted to gain under 4 meV more in the first or 8 meV in the second, and that gain is counted. One that runs out of steps may have up to 50 meV left. The size correction (after Kumagai and Oba) uses a static permittivity of 9.9 to 10.5 by axis. Of three sites it is on the one that is lowest at a charge of +1, by 0.20 and 0.26 eV in PBEsol. Its other charges were started only there, and on another site its levels may differ.", "Only the nearest neighbours are listed, so longer bonds may be left out.", "The remaining notes are on the crystal's structure and ground state.", "The gap in r²SCAN is typically 20 to 30% too narrow, by our tests."], "caution": "Some of these results are doubtful; see the notes after them.", "structure": {"cell": {"a": 12.04, "c": 9.002}, "sites": [["Sr", "18f", 0.0401, 0.4727, 0.305], ["Sc", "3a", 0, 0, 0], ["Al", "3b", 0, 0, 0.5], ["B", "18f", 0.056, 0.1864, 0.2388], ["O", "18f", 0.0108, 0.2643, 0.1914], ["O", "18f", 0.0279, 0.8754, 0.1428], ["O", "18f", 0.0439, 0.1501, 0.3862]], "relaxed_in": "r²SCAN", "starting_structure": "a calculated one from the Materials Cloud three-dimensional crystals database, as copied in the data set Massive Atomic Diversity"}, "values": {"stable_charges": null, "transition_levels": null, "formation_energy_with_fermi_level_at_valence_band_top_eV": null, "formation_energy_with_fermi_level_in_mid_gap_eV": null}, "ground_state": {"method": "r²SCAN", "program": "our DFT code", "energy_above_hull_meV_per_atom": 0, "magnetic_order": "none"}, "notes_on_the_results": {"notes": ["The band edges are HSE06's, by our DFT code, 6.9 eV apart. Aligned by the mean electrostatic potential, HSE06's valence-band top lies 0.85 eV below r²SCAN's, and its conduction-band bottom 0.62 eV above r²SCAN's, whose gap is 5.41 eV with the supercell's settings. Unless it is said below, a deep level stays put while those edges move, so its depth changes by that edge's shift.", "The defect's levels aren't settled, since at a charge of 0 a run didn't finish or didn't settle.", "The study goes on without counting those runs of the defect, so none of the numbers below is settled. As the Fermi level rises through the gap, the defect's charge goes from +1 to −1. (+1/−1) lies 5.27 eV above the valence-band top and 1.62 eV below the conduction-band bottom. It takes more than one electron at once, but there the charge 0 lies 0.00 eV higher, so near that a negative U isn't shown. A missing state could only deepen the donor level.", "At a charge of +1, it has 1 B at 1.48 Å, where O had 1 B at 1.37 Å. At a charge of −1, it has 1 B at 2.20 Å, 4 Sr at 2.31 to 3.16 Å and 1 O at 2.63 Å, where O had 1 B at 1.37 Å and 2 Sr at 2.57 to 2.75 Å, and lies 0.6 Å off the site.", "Formation energy, not settled: 0.81 eV with the Fermi level in mid-gap (−2.64 eV at the valence-band top and 1.01 eV at the conduction-band bottom), under the conditions of growth that favour the defect most, with chemical potentials, counted from the elements at 0 K, of −5.02 eV for F and −4.37 eV for O, in equilibrium with solid SrAlB₃O₇ (structure by analogy), solid SrB₆ from the Materials Project, solid SrF₂ from the Materials Project, solid Sc₂O₃ from the Materials Project and solid Sr₃B₆O₁₁F₂ from the Materials Project. Where the energy is below zero, the defect would form until it had moved the Fermi level.", "At a charge of −1 the defect can capture a hole from the valence-band top, which frees 5.27 eV. Its luminescence isn't settled, since its levels aren't, so these numbers are only for information. The atoms then move, by 3.7 amu^½ Å in mass-weighted distance, and give 1.67 eV to phonons, so the emission peaks at 3.60 eV. Of that relaxation, 0.38 eV is the correction for the cell's size, mostly for the ions' polarisation beyond it. The motion and its forces are only those within the cell. By the forces that set off that motion, the phonons' mean energy is 89 meV, and so the Huang–Rhys factor is 19. That makes the band 0.90 eV wide at half its height in the cold, and 0.93 eV at 300 K. The two states' parabolas cross 1.9 eV up, which is the classical barrier to capture without light. Any error in HSE06's gap passes into these energies. This capture is at the level (0/−1), 5.27 eV above the valence-band top and 1.62 eV below the conduction-band bottom. That isn't among the levels above, since the state at a charge of 0 misses being stable by 0.00 eV where it comes nearest. In that state, with one unpaired electron and 48% of the atoms' spin on one B, it has 1 B at 1.62 Å, where O had 1 B at 1.37 Å, and lies 0.3 Å off the site.", "At a charge of 0 at least one starting structure didn't settle, or rearranged the whole cell, and is left out."], "on_the_method": {"known_error": "Twenty donors' levels were 0.15 eV from measured ones on average, but the seven deeper than 0.1 eV were 0.4 off and the worst 1.4; formation energies were 0.5 eV off for Schottky and Frenkel pairs, nearly all in halides, and a like calculation of neutral oxygen vacancies was 0.8 eV off."}}, "run_times": {"this_property": ["Our DFT code, r²SCAN single point (32 atoms, 3×3×3 k-mesh): 7 s on 4 vCPUs (Intel Xeon 6975P-C).", "Our DFT code, HSE06 single point with band energies (32 atoms, 3×3×3 k-mesh, bands at 4 k-points): 2.0 min on 16 vCPUs (AMD EPYC).", "Our DFT code, r²SCAN single point with band energies (32 atoms, 4×4×4 k-mesh, bands at 4 k-points): 4 s on 16 vCPUs (AMD EPYC).", "Our DFT code, r²SCAN DFPT Γ-point phonons, permittivity and Born charges with their ground state (32 atoms, 3×3×3 k-mesh, further k-points of its own for the field's response): 55 s on 16 vCPUs (AMD EPYC).", "pydefect, finite-size charge corrections, 12 runs: 2 to 3 s each on 4 vCPUs, summing to 26 s.", "Its runs, timed or not, include those on the perfect crystal, and any on an element, but not those behind its hull of competing phases."]}}